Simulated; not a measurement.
{"formula": "Ca2ScAu4Ga3", "space_group": "P-4m2", "property": "relaxed structure and formation energy", "method": {"name": "r²SCAN", "program": "our DFT code", "known_error": "On alloys and other crystals with few anions or none in our tests, it missed measured formation enthalpies by 0.05 eV per atom and volumes by 1.5% on average. Its competing phases and elements may have used any of our builds. Put on one zero, their energies agreed within 0.13 meV per atom in nine of ten, but about one magnetic run in fifty ended in another state."}, "notes": ["A learned potential took the relaxation's first steps, and DFT finished it. No distortion of lower symmetry was looked for, except any that an order of spins or orbitals brings, so the crystal may be unstable against one.", "The values with spin–orbit coupling rest on a further run, with no atom moved. All the others leave it out. In our tests on six compounds, our DFT code and VASP differed by 0.01 eV per atom on average in the coupling's effect on the formation energy.", "The hull is built from a list of measured and predicted phases of these elements, in the same method. Most of those were relaxed by a learned potential and then loosely by DFT, which in a few left the potential's cell as it was.", "In our tests the cohesive energies of 22 transition metals missed by 0.4 eV per atom on average, and a compound carries its elements' errors in proportion.", "The states at the Fermi level are averaged over about 0.1 eV.", "A label such as Au1 counts that element's sites, in the structure's order.", "The formation energy is relative to fcc Ca, hcp Sc (ferromagnetic in r²SCAN, unlike the real metal; the moments lower that metal by about 40 meV per Sc atom), fcc Au and α-Ga.", "Our list of phases has no other structure of this formula, so none was compared."], "structure": {"cell": {"a": 4.345, "c": 11.13}, "sites": [["Ca", "2g", 0, 0.5, 0.2689], ["Sc", "1a", 0, 0, 0], ["Au", "1c", 0.5, 0.5, 0.5], ["Au", "1d", 0, 0, 0.5], ["Au", "2g", 0, 0.5, 0.8513], ["Ga", "1b", 0.5, 0.5, 0], ["Ga", "2g", 0, 0.5, 0.6274]], "relaxed_in": "r²SCAN", "before_relaxation": {"source": "a calculated one from the Alexandria database", "space_group": "P-4m2", "cell": {"a": 4.319, "c": 11.573}, "sites": [["Ca", "2g", 0, 0.5, 0.2691], ["Sc", "1a", 0, 0, 0], ["Au", "1c", 0.5, 0.5, 0.5], ["Au", "1d", 0, 0, 0.5], ["Au", "2g", 0, 0.5, 0.8494], ["Ga", "1b", 0.5, 0.5, 0], ["Ga", "2g", 0, 0.5, 0.6299]]}}, "values": {"formation_energy_eV_per_atom": -0.657, "energy_above_hull_meV_per_atom": 99, "cohesive_energy_eV_per_atom": 3.7, "band_gap_eV": 0.0, "states_at_fermi_level_per_eV_per_atom": 0.51, "unenhanced_sommerfeld_coefficient_mJ_per_K2_per_mol_of_atoms": 1.2, "density_g_per_cm3": 8.87, "volume_Å3_per_atom": 21.01, "magnetic_order": "none", "formation_energy_with_spin_orbit_eV_per_atom": -0.68, "band_gap_with_spin_orbit_eV": 0.0, "states_at_fermi_level_with_spin_orbit_per_eV_per_atom": 0.51, "dimensions_of_bonding": 3, "is_polar": false, "nearest_neighbours_Å": {"Au–Ga": 2.49, "Sc–Au": 2.73, "Ca–Ga": 3.28}, "neighbours": {"Ca": "6 Ga (4 at 3.28 and 2 at 3.70 Å), 8 Au (4 at 3.35 and 4 at 3.37 Å) and 2 Sc at 3.70 Å", "Sc": "4 Au at 2.73 Å, 4 Ga at 3.07 Å and 4 Ca at 3.70 Å [distorted cuboctahedron]", "Au1 and Au2": "4 Ga at 2.59 Å, 4 Au at 3.07 Å and 4 Ca at 3.37 Å [distorted cuboctahedron]", "Au3": "3 Ga (1 at 2.49 and 2 at 2.73 Å), 2 Sc at 2.73 Å and 4 Ca at 3.35 Å", "Ga1": "4 Au at 2.73 Å, 4 Sc at 3.07 Å and 4 Ca at 3.70 Å [distorted cuboctahedron]", "Ga2": "5 Au (1 at 2.49 and 4 at 2.59 Å) and 4 Ca at 3.28 Å"}, "lowest_mixture_of_other_formulas": [{"formula": "Ca3Au4Ga4", "space_group": "Immm", "share_of_atoms": 0.55, "formation_energy_eV_per_atom": -0.697, "structure_is_from": "Alexandria"}, {"formula": "CaScAu2Ga2", "space_group": "P-3m1", "share_of_atoms": 0.3, "formation_energy_eV_per_atom": -0.807, "structure_is_from": "Alexandria"}, {"formula": "ScAu2", "space_group": "I4/mmm", "share_of_atoms": 0.15, "formation_energy_eV_per_atom": -0.874, "structure_is_from": "the Materials Project"}], "energy_above_that_mixture_meV_per_atom": 99}, "notes_on_the_results": {"notes": ["No lower state came from starting with parallel or opposed spins."]}, "run_times": {"relaxation_and_ground_state": ["The learned potential PET-MAD, first guess at the structure, which DFT may not use (10 atoms): 15 s on 4 vCPUs (AMD EPYC).", "Our DFT code, r²SCAN single point, 8 runs: from 17 s (10 atoms, 144 k-points, light settings) to 2.0 min (20 atoms, 72 k-points, spin-polarised, light settings) on 4 vCPUs (Intel Xeon), summing to 7.1 min.", "Our DFT code, r²SCAN single point (20 atoms, 72 k-points, spin-polarised, light settings): 14 s on 16 vCPUs (AMD EPYC).", "Our DFT code, r²SCAN relaxation (10 atoms, 196 k-points, 6 steps): 13 s on 16 vCPUs (AMD EPYC).", "Our DFT code, r²SCAN single point with band energies (10 atoms, 256 k-points, bands at 121 k-points): 10 s on 16 vCPUs (AMD EPYC).", "Our DFT code, r²SCAN single point with density of states (10 atoms, 147 k-points, 1,176-point k-mesh for the density of states): 10 s on 16 vCPUs (AMD EPYC).", "Our DFT code, r²SCAN+SOC single point with density of states (10 atoms, 147 k-points, 1,176-point k-mesh for the density of states): 81 s on 16 vCPUs (Intel Xeon).", "Together these used 64 vCPU-minutes."]}}